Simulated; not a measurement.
{"formula": "CsSeO2Cl", "space_group": "P2_1/m", "property": "spin–orbit splittings at the band edges", "method": {"name": "r²SCAN with spin–orbit coupling", "program": "dft", "known_error": "In our tests on 11 semiconductors with no atom heavier than tellurium, r²SCAN's split-off energies were typically 5% under the measured ones (in Carrier and Wei, arXiv:cond-mat/0403409), while its gaps are usually too narrow, and its spin splittings have had only one test against measurement (Sakano et al., arXiv:1205.3005)."}, "notes": ["The bands, and so the gap, were made self-consistent with spin–orbit coupling, with no atom moved.", "The crystal has an inversion, which with time reversal keeps every level twofold, so no band's spins are split.", "Coordinates of k are in the reciprocal axes of the conventional cell.", "The remaining notes are on the crystal's structure and ground state.", "The gap in r²SCAN is typically 20 to 30% too narrow, by our tests."], "structure": {"cell": {"a": 5.33, "b": 6.258, "c": 8.152, "beta": 99.07}, "sites": [["Cs", "2e", 0.2083, 0.25, 0.3184], ["Se", "2e", 0.3157, 0.25, 0.8066], ["Cl", "2e", 0.7917, 0.25, 0.9028], ["O", "4f", 0.2889, 0.0393, 0.6862]], "relaxed_in": "r²SCAN", "starting_structure": "a calculated one from the Open Quantum Materials Database"}, "values": {"r²SCAN_gap_without_the_coupling_eV": 2.48, "r²SCAN_gap_with_the_coupling_eV": 2.48, "valence_top_at": "near k = (0.5, 0.17, −0.5)", "conduction_bottom_at": "zone-boundary point k = (0.5, 0, 0)", "valence_spin_splitting_meV": 0, "valence_spin_splitting_coefficient_α_eV_Å": 0, "conduction_spin_splitting_meV": 0, "conduction_spin_splitting_coefficient_α_eV_Å": 0}, "ground_state": {"method": "r²SCAN", "program": "dft", "energy_above_hull_meV_per_atom": 0, "magnetic_order": "none"}, "notes_on_the_results": {"notes": ["Without the coupling, neither edge is a threefold level that lies clear of the other bands, so no split-off energy is given."]}, "run_times": {"this_property": ["r²SCAN+SOC single point with band energies (10 atoms, 36 k-points, with a search for the band edges over many further k-points): 17 s on 16 vCPUs (Intel Xeon)."]}}